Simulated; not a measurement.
{"formula": "Cs2TlMoF6", "space_group": "Fm-3m", "property": "effective masses", "method": {"name": "r²SCAN+U without spin–orbit coupling or phonons, as the bare bands' conductivity masses, averaged over each edge's carriers at 300 K", "program": "The DFT code and BoltzTraP2 26.3.1"}, "notes": ["The distance to the next band is the least at one k-point, among the states within 0.1 eV of the edge.", "A density-of-states mass is that of one band with both spins which would hold as many carriers.", "Spin–orbit coupling on its heavy atoms can change the masses markedly.", "The moments are held in their order, which a real crystal may have lost at 300 K. Another order, even of nearly the same energy, can halve or double a heavy mass.", "These masses can depend strongly on the U, and with the same U two codes differed by a quarter in one of our tests. Real carriers in such a crystal may hop as small polarons, which are left out.", "Coordinates of k are in the reciprocal axes of the conventional cell.", "The remaining notes are on the crystal's structure and ground state.", "The gap in r²SCAN+U may be too narrow, but a U on Mo or W can also open a gap in a crystal that is really a metal.", "r²SCAN+U can choose the wrong magnetic order, or give one to a crystal that really has none."], "caution": "Some of these results are doubtful; see the notes after them.", "values": {"electron_mass_mₑ": 0.62, "electron_density_of_states_mass_mₑ": 1.4, "effective_density_of_conduction_states_at_300_K_per_cm3": 4.1e+19, "conduction_bottom_at": "near k = (0.49, 0, 0)", "distance_to_the_next_conduction_band_of_its_spin_eV": 0.6, "distance_to_the_conduction_bottom_of_the_other_spin_eV": 0.22, "hole_mass_mₑ": 42, "hole_density_of_states_mass_mₑ": 27, "effective_density_of_valence_states_at_300_K_per_cm3": 3.5e+21, "valence_top_at": "W", "distance_to_the_next_valence_band_of_its_spin_eV": 0.0, "distance_to_the_valence_top_of_the_other_spin_eV": 1.33}, "structure": {"cell": {"a": 9.421}, "sites": [["Cs", "8c", 0.25, 0.25, 0.25], ["Tl", "4a", 0, 0, 0], ["Mo", "4b", 0.5, 0.5, 0.5], ["F", "24e", 0.2808, 0, 0]], "relaxed_in": "r²SCAN+U (U = 2.7 eV on Mo)", "starting_structure": "a measured one from the Crystallography Open Database"}, "ground_state": {"method": "r²SCAN+U", "program": "dft", "energy_above_hull_meV_per_atom": 0, "magnetic_order": "ferromagnetic", "kind_of_order_is_decided_in_this_method": false}, "notes_on_the_results": {"notes": ["The remaining notes are on the crystal's structure and ground state.", "The magnetic order is undecided, since the lowest states are too close to rank with confidence.", "The gap depends on the order: in r²SCAN+U and on the same k-points, another state, with opposed spins and no net moment, has a gap that is 0.11 eV wider."], "on_the_method": {"known_error": "We have no test on magnets or on bands as narrow as its holes', whose masses depend strongly on the functional and the U, and whose real carriers often hop as small polarons."}}, "run_times": {"this_property": ["r²SCAN+U single point with band energies, 2 runs (10 atoms, 6×6×6 k-mesh, spin-polarised): 12 s (bands at 20 k-points) and 13 s (bands at 1 k-point) on 4 vCPUs (AMD EPYC).", "r²SCAN+U single point with band energies, 5 runs (10 atoms, 6×6×6 k-mesh, spin-polarised): from 12 s (bands at 208 k-points) to 26 s (bands at 320 k-points) on 16 vCPUs (AMD EPYC), summing to 87 s.", "BoltzTraP2, band interpolation and Boltzmann transport (10 atoms, 7 bands, 402 irreducible k-points): 15 s on 4 vCPUs (Intel Xeon).", "Together these used 26 vCPU-minutes."]}}